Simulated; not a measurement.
{"series": "Selective deposition: a molecule's loss from a layer of PhCOOH [benzoic acid] on each surface, by heat", "what_changes": "the surface", "about": "These values are gathered from the members' own records, and the series may have further members that aren't given here. A pair of members is compared in the methods that have both. The methods disagree on it if two put it in opposite orders, each by more than any stated margin, and it's otherwise too close to tell if one is within that margin. Signs are counted likewise. A percentage is null where the mean size is within the margin. Agreement between methods doesn't show that they're right.", "quantities": [{"quantity": "the energy of the fastest reaction's top, from the reactants, in eV", "methods_and_checks": ["Each member is the first loss from one small, full layer, of a molecule from its better-held half (or of the nearest pairs, for a disulfide). A molecule's going back as it came is left out of the losses by heat. Which sorts were searched depends on what lies near those molecules, such as a proton of the face's, so a difference between members may be their packings' doing. A lower path, or another reaction altogether, may exist. Plane-wave PAW DFT on slabs in the DFT code. Learned potentials proposed the structures, r²SCAN+rVV10 converged them, and any other method is a single point on those. Energies have no zero-point terms. The fastest of the searched reactions is taken for each member, by transition-state theory at 250 °C and 10 Pa, so its sort can change along the series. No rate can exceed the gas's collisions with a site. A star marks what is bound to the surface, and an amorphous face is one small patch, whose sites may not be typical. A product can fall back until its by-product leaves, or until a further step uses it up, which is assumed to take a second. An H atom that splits off an arriving molecule on a metal is assumed not to return. This method's transition states missed our check against measurements: r²SCAN+rVV10 put 18 of 19, mostly of small molecules on silicon and metals, lower against the gas than experiments do, and was off by 0.38 eV on average (76% of their mean size, or 3.7 decades in a rate at 250 °C), and rev-vdW-DF2 by 0.30 eV (59%). A second check judged r²SCAN+rVV10's mean errors by pass marks that we fixed beforehand. Its measurements are mostly of small molecules, and its desorptions mostly of weakly bound ones, near 200 K. The 55 free-energy barriers to desorption from metals were 22% off, mostly too high, which passes, but is no better than guessing one value for all (rev-vdW-DF2 was 30% off, mostly too low, and misses). Without Au and Ag r²SCAN+rVV10's error is 32%, which would miss. The 31 on bare oxides and graphite were 18% off, which passes (rev-vdW-DF2 was 29% off, and misses). The 20 prefactors of desorption were 1.5 decades off, mostly too high, which only just passes, but is no better than guessing one value for all. The 16 free-energy barriers to a first reaction on metals were 26% off, mostly too low, which misses (rev-vdW-DF2 was 26% off, mostly too low, and misses). The 14 free-energy barriers to a layer's decomposition on metals were 51% off, mostly too high, which misses, and is no better than guessing one value for all (rev-vdW-DF2 was 50% off, and misses). The worst was four times too high, in a perfect layer that left its fragments no free site, and 3 more layers gave no value. The 10 chances that a precursor reacts at a collision were 4.2 decades off, too high in 8, which misses, and is no better than guessing one value for all (rev-vdW-DF2 was 4.0 decades off, too high in 8, and misses). About half of those references are our estimates from the dose that saturates a face, whereas the calculation is for its best site. The 12 chances that H₂ or CH₄ reacts at a collision with a metal were 1.6 decades off, too high in 12, which passes (rev-vdW-DF2 was 1.0 decades off, too high in 10, and passes). The 43 full layers' densities were 27% off, which misses. On metals the outcome was right for 42 of 43 molecules that react on heating, and 18 of 27 that leave whole, which misses. Another 5 of its slowest cases hadn't ended. No rate was checked for a precursor of Mo, Ru or Hf, on a native oxide, or for any precursor on a layer. These are calculated steps on ideal slabs, and no forecast of whether or where a film grows, even where the methods agree. A rule that we built on such steps called 22 of 50 published cases of selective deposition rightly (44%), where always saying “no selectivity” gets 25."], "members": [{"member": "amorphous Al₂O₃ with 7.2 OH per nm²", "note": "C₇H₅O₂* + H* → PhCOOH. Its saddle is very loose, or another motion's. In r²SCAN+rVV10 its products lie 0.37 eV above that top, which can matter more to its rate. The layer is crowded, in that its weakest molecule gains 0.3 eV less than a lone one in r²SCAN+rVV10. Any one molecule's loss can relieve that, so a fast loss may only thin the layer.", "r²SCAN+rVV10": 1.22, "rev-vdW-DF2": 1.22, "optB88-vdW": 1.2, "HSE06-D3(BJ)": 1.29, "ωB97M-V": 1.18}, {"member": "amorphous HfO₂ with 6.7 OH per nm²", "note": "C₇H₅O₂* + H* → PhCOOH. In r²SCAN+rVV10 its products lie 0.94 eV above that top, which can matter more to its rate. The step C₇H₅O₂* + H* → PhCOOH uses up a cell's 2 remaining acidic H, so by itself it can take at most 2 of its 6 molecules, and only thins the layer. The layer is crowded, in that its weakest molecule gains 0.4 eV less than a lone one in r²SCAN+rVV10. Any one molecule's loss can relieve that, so a fast loss may only thin the layer.", "r²SCAN+rVV10": 0.89, "rev-vdW-DF2": 0.78, "optB88-vdW": 0.8, "HSE06-D3(BJ)": 0.87, "ωB97M-V": 1.0}, {"member": "amorphous Si₃N₄ with 4.3 NH₂ and 4.3 NH per nm²", "note": "C₇H₅O₂* + H* → PhCOOH. Its saddle is very loose, or another motion's. In r²SCAN+rVV10 its products lie 1.07 eV above that top, which can matter more to its rate. The layer is crowded, in that its weakest molecule gains 0.3 eV less than a lone one in r²SCAN+rVV10. Any one molecule's loss can relieve that, so a fast loss may only thin the layer.", "r²SCAN+rVV10": 2.51, "rev-vdW-DF2": 2.26, "optB88-vdW": 2.32, "HSE06-D3(BJ)": 2.5, "ωB97M-V": 2.63}, {"member": "bare Cu(111)", "note": "C₇H₅O₂* → C₇H₅O* + O*. Its cell is the wider one. In C₇H₅O₂* → C₇H₅O* + O* nothing was followed to the gas. Its products lie where the path ended, which may be far above their lowest places. So the molecule may decompose nearly as fast as it crosses that top. An acid's layer on a metal may also decompose by C–H scission, which wasn't searched, and so may go far sooner than this.", "r²SCAN+rVV10": 2.35, "rev-vdW-DF2": 2.35, "optB88-vdW": 2.38}, {"member": "bare TiN(100)", "note": "C₇H₅O₂* → C₇H₅O* + O*. Its cell is the wider one. In C₇H₅O₂* → C₇H₅O* + O* nothing was followed to the gas. Its products lie where the path ended, which may be far above their lowest places. So the molecule may decompose nearly as fast as it crosses that top. An acid's layer on a metal may also decompose by C–H scission, which wasn't searched, and so may go far sooner than this.", "r²SCAN+rVV10": 2.73, "rev-vdW-DF2": 2.77, "optB88-vdW": 2.66}, {"member": "methylated amorphous SiO₂ (a model of SiOCH), with 2.8 Si–CH₃ and 1.4 OH per nm²", "note": "C₇H₅O₂* + H* → C₆H₆ + CO₂*. Its top is no saddle, but a structure on the way that stands in for one, so it's rough. ", "r²SCAN+rVV10": 3.3, "rev-vdW-DF2": 3.0, "optB88-vdW": 3.0, "HSE06-D3(BJ)": 3.46, "ωB97M-V": 3.33}]}, {"quantity": "the fastest reaction's effective free-energy barrier G at 250 °C, in eV, such that its rate for a site is (kT/h) exp(−G/kT)"}]}